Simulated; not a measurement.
{"formula": "CrUO4", "space_group": "Pbcn", "property": "magnetic ordering temperature, exchange couplings and magnons", "method": {"name": "r²SCAN+U (U = 1 eV on Cr and 1 eV on uranium) fit to collinear orders' energies, with a classical Monte Carlo", "program": "The DFT code and UppASD 6.0.2", "known_error": "On oxides and fluorides with a U it was mostly too low, and came within a quarter of the measured ordering temperature for 7 of 9 in our first test but only 1 of 11 in a second, where it gave 0.1 to 2 times the measured one, and it was far too high for a ferromagnetic iodide."}, "notes": ["The couplings are from the energies of collinear orders, with the relaxed crystal held. 24 runs were made, in cells of up to 48 atoms. The k-meshes have 16 to 32 points.", "The Curie–Weiss temperature is much rougher than an ordering temperature, and can have the wrong sign where couplings compete.", "With a U the couplings and magnons may still be too strong. Classical spins order too low, which can hide that in the temperature.", "The remaining notes are on the crystal's structure and ground state.", "The ground state's moments on uranium are the spins alone, without the orbital moments that spin–orbit coupling brings. The real moments on uranium, and their order, may be quite different, or they may vanish.", "In our tests on oxides, the gap in r²SCAN with a U missed measured ones by 0.5 eV on average, and was about as often too wide as too narrow.", "With spin–orbit coupling a gap in r²SCAN+U is usually too narrow, so it needn't be nearer the real one than the gap without.", "r²SCAN+U can choose the wrong magnetic order, or give one to a crystal that really has none."], "values": {"curie_temperature_K": null}, "structure": {"cell": {"a": 4.874, "b": 11.837, "c": 5.095}, "sites": [["Cr", "4c", 0, 0.0633, 0.25], ["U", "4c", 0, 0.3328, 0.25], ["O", "8d", 0.2207, 0.1886, 0.0955], ["O", "8d", 0.2747, 0.4483, 0.0705]], "relaxed_in": "r²SCAN+U (U = 1 eV on Cr and 1 eV on uranium)", "starting_structure": "a measured one from the Crystallography Open Database"}, "ground_state": {"method": "r²SCAN+U", "program": "dft", "energy_above_hull_meV_per_atom": 0, "magnetic_order": "ferromagnetic"}, "notes_on_the_results": {"notes": ["Because of the f moments of U, none of the figures below is given as a value.", "They are fitted to E = −Σ J e·e over pairs of unit vectors, so a positive J favours parallel spins. There are 7 couplings, out to 4.7 Å, which take in those of longer bonds. Of the couplings, 1 is too small to tell from none, and taken as none. The fit misses the energies by 0.25 meV per spin, where those energies span 30 meV per spin. The spins are Cr 3.0 and U 1.0 μB, by the orders' net moments. Spin–orbit coupling is left out, and the functional describes the f moments of U badly, so what follows may be far from the truth.", "The chief couplings in meV, each with the first atom's number of such neighbours: Cr–Cr −1.17 (2 at 2.96 Å); Cr–U +5.44 (1 at 3.19 Å), +4.30 (2 at 3.66 Å), +3.97 (4 at 3.73 Å); U–U −0.72 (4 at 4.03 Å).", "All of one atom's couplings add up to: Cr +27.6, U +27.0 meV.", "In the model this order is stable against every small turn, so no spiral, canting or other order lies lower.", "In a classical Monte Carlo (UppASD) it orders at 76 K, against 106 K in mean field. The Curie–Weiss temperature is +60 K.", "Magnons, by UppASD's linear spin-wave theory without anisotropy: their band is 80 meV wide, and the stiffness D of ħω = Dq² is 50 meV Å², the geometric mean of three principal values that run from 43 to 68. That is an exchange stiffness A of 1.1 pJ/m.", "With the same couplings, quantum spins that all had one S would have mean-field and Curie–Weiss temperatures (S + 1)/S times as large as these classical ones. But the model's moments differ in size, and if the real spins do too, no such factor holds."]}, "run_times": {"this_property": ["r²SCAN+U single point, 10 runs (24 atoms, 32 k-points, spin-polarised): 83 s to 3.2 min each on 4 vCPUs (AMD EPYC), summing to 20 min.", "r²SCAN+U single point, 14 runs (48 atoms, 16 k-points, spin-polarised): 55 s to 2.5 min each on 16 vCPUs (AMD EPYC), summing to 19 min.", "UppASD, classical Heisenberg Monte Carlo temperature scan with the model's ground state and spin waves (8 spins and 40 couplings per cell, supercells of some thousands of spins): 33 s on 16 vCPUs (AMD EPYC).", "Together these used 6.5 vCPU-hours."]}}